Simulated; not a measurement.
{"formula": "HgPaSnI6", "space_group": "P-31c", "property": "Bader charges", "method": {"name": "r²SCAN+rVV10, with Bader's analysis of the density", "program": "our DFT code", "known_error": "In our tests on over 100 crystals, our DFT code's and VASP's mean charges of an element differed by 0.01 e in the median, and by about 0.3 e at most, in perchlorates, where our DFT code's match a calculation with all the electrons."}, "notes": ["A Bader charge is not an oxidation state: in a salt it's usually smaller, and in an alloy it also counts how the atoms share the space.", "Our own script averages the atoms' charges, and gives any maximum of the density on a bond between two like atoms of a non-metal or metalloid to those atoms.", "The values leave out spin–orbit coupling.", "The remaining notes are on the crystal's structure and ground state.", "Few compounds of Pa have been made, so a missing competing phase is likelier than usual.", "A partly filled 5f shell has several states in r²SCAN, and a calculation can end in one that is up to 0.1 eV per atom above the lowest, with another gap and another ranking of the magnetic orders.", "r²SCAN puts the filled 5f levels of protactinium too high and the empty ones too low, so the real gap may be much wider than r²SCAN's, as it was by 1.5 to 2 eV in our tests of three dioxides.", "With spin–orbit coupling a gap in r²SCAN+rVV10 is usually too narrow, so it needn't be nearer the real one than the gap without.", "r²SCAN+rVV10 can choose the wrong magnetic order, or give one to a crystal that really has none."], "caution": "The crystal's structure or ground state is in some doubt; see the notes after the results.", "structure": {"cell": {"a": 7.975, "c": 15.198}, "sites": [["Hg", "2b", 0, 0, 0], ["Pa", "2c", "1/3", "2/3", 0.25], ["Sn", "2d", "2/3", "1/3", 0.25], ["I", "12i", 0.0108, 0.373, 0.1326]], "relaxed_in": "r²SCAN+rVV10", "starting_structure": "a calculated one from the Alexandria database"}, "values": {"mean_charges_e": {"Hg": -0.02, "Pa": 2.08, "Sn": 1.0, "I": -0.51}, "mean_basin_volumes_Å3": {"Hg": 41.2, "Pa": 22.8, "Sn": 25.0, "I": 52.5}}, "ground_state": {"method": "r²SCAN+rVV10", "program": "our DFT code", "energy_above_hull_meV_per_atom": 58, "magnetic_order": "antiferromagnetic", "kind_of_order_is_decided_in_this_method": false}, "notes_on_the_results": {"notes": ["The basins leave out 4% of the cell, where the density is under 0.001 electrons per bohr³.", "The remaining notes are on the crystal's structure and ground state.", "The crystal's relaxation moved far from the starting structure.", "The crystal's strongest bonds, judged by their lengths, formed layers before its relaxation, and now form a three-dimensional network.", "The ground state's moments on protactinium are the spins alone, without the orbital moments that spin–orbit coupling brings. The real moments on protactinium, and their order, may be quite different, or they may vanish.", "The magnetic order is undecided, since the lowest states are too close to rank with confidence. The spins lie 8.0 Å or more apart and hardly couple, so they would be paramagnetic at all but the lowest temperatures.", "The ground state's band edges weren't searched for again with spin–orbit coupling, so its gap with that may be too wide."]}, "run_times": {"this_property": ["Our DFT code, r²SCAN+rVV10 single point with Bader charges (18 atoms, 75 k-points, spin-polarised): 54 s on 16 vCPUs (AMD EPYC)."]}}